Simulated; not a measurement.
{"formula": "Mg3RuO6", "space_group": "R-3", "property": "lattice thermal conductivity", "of": {"temperature_K": 600}, "method": {"name": "the phonons' Boltzmann equation with three-phonon, four-phonon and isotope scattering but none by electrons or spins, and wave-like tunnelling between branches, on forces from r²SCAN", "program": "The DFT code, phono3py 4.13 and FourPhonon 1.3, with our own scripts for the force constants", "known_error": "In our tests near 300 K, some in PBEsol, crystals that were too anharmonic for this method or had imaginary modes came out at 0.3 to 4 times the measured value."}, "notes": ["The crystal is taken as perfectly ordered, and any mixing of its elements on one kind of site, as in a solid solution, would usually lower the conductivity, and greatly if their masses differ widely.", "An element's sites are numbered in the order in which the structure lists them.", "The supercells' electrons are smeared by 0.2 eV, which weakens any anomaly that comes from the Fermi surface.", "Wavevectors q are in the reciprocal axes of the conventional cell.", "The remaining notes are on the crystal's structure and ground state.", "Without a U, r²SCAN can turn an insulating oxide or halide with moments into a metal.", "r²SCAN can give a metal moments that are too large, or that the real one lacks, and can choose the wrong order."], "caution": "Some of these results are doubtful; see the notes after them.", "values": {"conductivity_W_per_m_K": null}, "structure": {"cell": {"a": 8.556, "c": 10.108}, "sites": [["Mg", "18f", 0.0415, 0.2671, 0.2052], ["Ru", "3a", 0, 0, 0], ["Ru", "3b", 0, 0, 0.5], ["O", "18f", 0.0218, 0.1869, 0.8846], ["O", "18f", 0.0226, 0.1973, 0.3977]], "relaxed_in": "r²SCAN", "starting_structure": "a calculated one from the Alexandria database"}, "ground_state": {"method": "r²SCAN", "program": "dft", "energy_above_hull_meV_per_atom": 59, "magnetic_order": "ferromagnetic"}, "notes_on_the_results": {"notes": ["The conductivity isn't settled, since at 600 K the calculated widths of its phonons are on average 8.9% of their frequencies, and we trust this perturbation theory only up to 8%. The fitted force constants give no imaginary phonon.", "The solution itself came to 2.08 W/(m K), as a mean over directions. That and the figures below may be far off, and count as no values. In our tests, crystals that were too anharmonic mostly came out at 0.4 to 0.9 times their measured conductivities, but CuI at 4 times. The force constants were fitted to the forces in 70 randomly displaced supercells, without the long-range forces of Born charges, which need a gap.", "By direction, the solution came to 2.15 W/(m K) in the plane of a and b, and 1.92 along c.", "The forces are those of the ferromagnetic state that was calculated, at 0 K. Heat that the spins carry is left out, and so is their scattering of phonons. That scattering would lower the lattice's part, above all where the spins are disordered. In r²SCAN the crystal has no gap, or one of under 0.1 eV. Heat that electrons carry, which is most of a good metal's, is left out, and so is their scattering of phonons. In our test, InAs, InSb and black phosphorus, whose calculated gaps are under 0.1 eV, came within 13% of their measured conductivities. Cu, TiC and θ-TaN came within 15% of the lattice's part in published calculations that have that scattering, but W was 4 times as high. Al was about 2 to 3.5 times as high as published even without it. TiN, HfN, TaC and NbC, which were checked for their high values, were 4 to 9 times as high as published lattice parts.", "The heat capacity is 3.59 MJ/(m³ K). In displacements as large as classical thermal motion's, the cubic forces are 24% of the harmonic ones. The strongest bonds set that figure, which says little of a loosely held atom. Over all the modes, most of which carry little heat, the phonons' widths are on average 8.9% of their frequencies. Four-phonon collisions make 12% of the scattering of those that carry the heat.", "Half of the heat is carried by phonons below 78 cm⁻¹, and nine tenths below 320, in a spectrum that reaches 763 and whose widest gap runs from 496 to 562. Half is carried by free paths of over 8.5 nm, in modes that hold 0.48% of the heat capacity. Half is carried by phonons that are faster than 3.7 km/s, and half by those that live longer than 1.8 ps. These medians follow whichever modes still carry the heat, so more scattering can raise them.", "By frequency, in steps of 100 cm⁻¹ from zero, the shares of the heat are 67, 17, 4, 4, 2 and 1%, with 4% above 600. By branch, counted from the lowest at each wavevector, the first 6 carry 20, 34, 20, 2, 4 and 2%, and the other 54 together 18%.", "These are the 8 modes with the largest shares of the heat on this mesh of 375 wavevectors, each with its number of equivalent wavevectors, its frequency, speed and lifetime, and their joint share: branch 2 at q = (1/5, 0, 0), ×6, 41 cm⁻¹, 4.5 km/s, 9.4 ps, 9.9%; branch 3 at q = (1/5, 0, 0), ×6, 68 cm⁻¹, 7.2 km/s, 2.5 ps, 6.7%; branch 3 at q = (0, 1/5, 1/5), ×6, 83 cm⁻¹, 7.0 km/s, 2.1 ps, 4.4%; branch 2 at q = (1/5, 0, 1/5), ×6, 46 cm⁻¹, 4.3 km/s, 3.8 ps, 2.9%; branch 1 at q = (0, 0, 1/5), ×2, 26 cm⁻¹, 3.9 km/s, 15 ps, 2.8%; branch 2 at q = (0, 0, 1/5), ×2, 26 cm⁻¹, 3.9 km/s, 15 ps, 2.8%; branch 1 at q = (1/5, 0, 1/5), ×6, 42 cm⁻¹, 3.7 km/s, 4.5 ps, 2.6%; branch 3 at q = (1/5, 0, 1/5), ×6, 80 cm⁻¹, 6.8 km/s, 1.3 ps, 2.5%. The modes nearest Γ also stand for the longer waves that the mesh misses, so their shares, and those of the lowest frequencies, depend on the mesh.", "It would be 9% higher without four-phonon scattering, the same with one isotope of each element, and the same by relaxation times, which treat every collision as resisting the flow. Tunnelling between modes gives 44% of it, or 0.91 W/(m K), which is left out of the shares of the heat above. Our own correction for the longest sound waves, which phono3py's mesh samples poorly, gives 10% of the conductivity. In grains of 100 nm, whose walls scatter every phonon, it is 1.93 W/(m K), or 93% as much. Of the heat in those grains, tunnelling aside, half is carried below 82 cm⁻¹ and nine tenths below 345, and the lowest three branches carry 70%. With the bulk crystal's tunnelling, the conductivity within such a grain is 2.00 W/(m K) along a, 2.00 along b and 1.78 along c. Tunnelling isn't calculated again for the mean values without four-phonon scattering, with one isotope of each element and in grains, but is held at 0.91 W/(m K).", "By the fitted force constants, the lowest optical mode at Γ is 130 cm⁻¹, moving the atoms mostly perpendicular to c, with 57% of its kinetic energy on Ru (29% on Ru1 and 29% on Ru2), 22% on Mg and 21% on O (11% on O1 and 10% on O2); and the lowest mode of the waves that double the cell, at q = (1/2, 0, 1/2), is 92 cm⁻¹, with 48% of its kinetic energy on Ru (48% on Ru2), 27% on Mg and 24% on O (21% on O2).", "At 600 K its phonons are strongly damped. Heat then also shifts their frequencies, which is left out, and can change the value by a third or more.", "A separate calculation of its harmonic spectrum, by frozen waves, found no imaginary mode at its own wavevectors.", "The remaining notes are on the crystal's structure and ground state.", "The Ru ions lie on a symmetry axis and, by a rough count from the net moment, may have their d level partly filled. Uniform strains that split it led to no clearly lower state, but no run started from a Jahn–Teller distortion that alternates from ion to ion. So r²SCAN could have missed a gap that needs such a distortion, or an order of the orbitals or charges.", "The ground state leaves out spin–orbit coupling, which is strong on Ru, and can change or remove the moments, and with them the order and any gap."]}, "run_times": {"this_property": ["Drawing of randomly displaced supercells: 2 s on 4 vCPUs (AMD EPYC).", "r²SCAN single point, 74 runs (spin-polarised): from 40 s (60 atoms, 24 k-points) to 6.3 min (100 atoms, 24 k-points) on 16 vCPUs, summing to 2.2 h.", "phono3py and FourPhonon, phonon Boltzmann transport with three-phonon scattering and randomly sampled four-phonon processes, after a fit of force constants to given forces (20 atoms, 375 three-phonon q-points): 4.6 min on 16 vCPUs (Intel Xeon).", "Together these used 36 vCPU-hours."]}}